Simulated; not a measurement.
{"material": "amorphous SiO₂/largely crystalline HfO₂ with an oxide layer of Mo, at 3.6×10¹⁴ cations/cm²", "family": "thinner and thicker dipole layers between amorphous silica and largely crystalline hafnia", "design": {"dopant": "Mo", "codopant": null, "share": 50, "cations": 4}, "added_cations_1e14_per_cm2": {"Mo": 3.63}, "method": "Learned potentials made this structure. NEP89 quenched the two films, and PET-MAD relaxed them, and then, with every mass set to 25 u, melted the middle of the stack at 5000 K, held it at 3200 K for 4.5 ps, cooled it to 1400 K in 9 ps and then to 100 K, and relaxed it. r²SCAN at 500 eV (PAW, Γ point, dipole correction) then relaxed it for up to 12 steps, towards 0.12 eV/Å. Atoms tagged 0 stayed where the potentials put them, and those tagged 2 moved as one body. The undoped stacks' and crystalline oxides' values were calculated beforehand in the DFT code, with the same PAW files. A threshold shift is the vacuum step of a blank, which is the same stack with a layer of HfO₂, less this stack's. The blank's layer has as many cations as this one. What HSE06 adds to the blank is taken from a blank with eight. No cell was tested for whether bonds still join the silica to the hafnia.", "check_against_measurements": "At this dose the method failed its check. With La, Al and Y, mean shifts from the blank were 0.165 V off, where predicting no shift gives 0.166, though the three came out in the measured order. From the stack with no layer, which wasn't the check's zero, they were 0.05 V off. The measured values were interpolated or scaled from other doses, and the other elements and quantities are unchecked at this one. No measured shift was compared for Mo.", "limits": "There is no silicon channel, gate metal or fixed charge, and the layer was put at the interface by hand. The potentials have no explicit long-range electrostatics. PET-MAD's energies favour large dipoles more than r²SCAN's do, so it probably exaggerates differences between layers. The slab's free faces can set its gap. The melt's height is fixed by an assumed volume for each oxide, which the added thickness mostly repeats.", "note": "This is one small glass. Its step scatters from glass to glass by 0.6 to 1.2 V, depending on the layer, so only the mean of many is a prediction. A state's shares are as the DFT code divides it among the atoms, and another division would give other shares.", "zero_of_the_shifts": "The blank only adds HfO₂ to HfO₂, which should shift nothing, yet its vacuum step lies 0.21 ± 0.05 V from that of the stack with no layer, for an unknown cause. So the zero of these shifts is unsure by about that much, and those from the blank were mostly more negative than the measured ones. This layer's mean shift is negative from the blank and positive from the stack with no layer, so the calculation doesn't show which way it moves a threshold.", "r2SCAN": {"vacuum_step_hafnia_less_silica_eV": -1.532, "slab_gap_eV": 1.927, "highest_filled_state_shares": {"O": 0.95, "Si": 0.03, "Hf": 0.01, "Mo": 0.01}, "lowest_empty_state_shares": {"O": 0.36, "Si": 0.01, "Hf": 0.05, "Mo": 0.58}, "threshold_shift_V": 0.545, "largest_force_left_eV_per_angstrom": 0.076, "dopants": {"Mo": {"effective_coordination_number": 4.14, "oxygen_bond_angstrom": 1.797, "share_of_its_oxygens_on_Si": 0.37, "share_of_its_oxygens_on_Hf": 0.42}}, "Si_O_Si_bridges": 43, "oxygens_on_one_Si": 10, "O_O_bonds": 0}, "structure_from_the_learned_potentials": {"cell_angstrom": [10.5, 10.5, 29.0], "elements": "O O Si O O O O O O Si Si O Si Si Si O O O Si O O O Si O O O Si Si O O Si O O O Si O Si O O Si O O O O O Si O Si O Si Si O O Si Si Si O O O O O Si O O O O Si Si O O O O Hf Hf O Hf O O Hf O Hf O O Hf Hf O Hf O Hf O O O O O O Hf O O O O O Hf O Hf O O Hf Hf O O Hf O O O O O O O O O Hf O O O O Hf O O Hf Hf Hf O O Hf O Hf Hf O O O O O Hf O O O O O O O Mo O Mo O O O O Mo Mo O", "tags": "1000010001111101010001000001111010010001110111011001110010010001001010101112121211112221212222111111221111212121222121221211221211112222222211221111111111111111", "positions_angstrom": [[5.28, 4.371, 10.3], [2.27, 1.735, 8.538], [4.449, 5.534, 6.34], [8.019, 7.15, 5.347], [8.524, 3.012, 6.572], [9.972, 5.675, 10.362], [5.318, 6.712, 5.599], [0.569, 9.319, 8.787], [6.514, 10.289, 7.838], [3.002, 0.801, 9.661], [2.8, 7.451, 11.934], [5.833, 8.535, 9.873], [0.948, 3.866, 12.086], [2.507, 1.316, 12.553], [6.81, 8.898, 8.655], [7.878, 8.899, 14.127], [5.598, 1.404, 5.974], [8.329, 9.051, 9.271], [6.651, 0.181, 6.239], [6.735, 7.722, 7.545], [9.37, 0.597, 7.991], [4.102, 1.521, 12.737], [8.494, 4.187, 7.684], [1.124, 5.967, 8.463], [9.398, 8.479, 7.038], [2.342, 7.92, 7.316], [1.857, 1.486, 6.95], [9.339, 4.162, 10.294], [4.465, 1.301, 10.14], [3.57, 6.108, 12.352], [6.365, 4.01, 11.457], [7.057, 4.287, 8.385], [8.511, 7.645, 18.217], [2.818, 5.676, 6.246], [5.484, 4.293, 8.729], [7.808, 4.887, 17.583], [4.62, 2.615, 6.472], [8.17, 0.663, 5.803], [8.886, 5.684, 7.268], [5.472, 8.798, 11.435], [1.816, 7.888, 13.17], [6.178, 7.854, 12.501], [1.88, 10.378, 6.718], [3.838, 8.642, 11.58], [10.139, 3.231, 11.363], [1.062, 5.911, 10.067], [4.791, 5.529, 7.935], [7.496, 3.886, 16.333], [5.894, 10.329, 11.776], [1.972, 9.331, 7.951], [1.638, 6.504, 6.996], [7.856, 4.33, 10.918], [1.804, 2.737, 12.803], [4.593, 5.536, 13.491], [9.27, 1.555, 6.668], [6.573, 7.714, 5.925], [1.801, 7.212, 10.664], [0.367, 1.914, 6.391], [4.869, 4.063, 5.74], [6.34, 2.407, 11.711], [4.868, 2.918, 8.074], [9.285, 6.987, 6.386], [3.149, 9.836, 8.943], [5.863, 4.811, 12.739], [9.59, 3.572, 8.712], [6.321, 9.27, 5.453], [5.225, 1.262, 11.578], [9.541, 9.507, 8.294], [2.142, 0.784, 11.056], [3.066, 2.214, 6.153], [1.732, 4.655, 10.899], [0.346, 6.641, 5.995], [4.606, 3.258, 15.685], [8.1, 4.31, 19.539], [6.914, 2.393, 16.783], [3.144, 0.724, 22.115], [6.674, 0.594, 20.052], [8.394, 9.815, 21.637], [1.438, 9.665, 19.45], [6.642, 7.41, 23.65], [3.096, 1.892, 18.253], [8.018, 10.483, 17.978], [1.355, 2.814, 18.295], [3.937, 9.944, 16.381], [10.143, 5.971, 22.127], [3.14, 4.597, 23.6], [8.397, 3.306, 23.223], [10.058, 5.25, 19.645], [4.895, 8.558, 23.221], [6.672, 5.744, 19.903], [1.395, 7.087, 21.834], [4.892, 1.842, 21.83], [4.894, 7.089, 21.832], [3.142, 9.847, 23.583], [5.316, 9.625, 14.891], [8.649, 9.236, 19.637], [10.238, 6.247, 16.045], [3.129, 0.533, 20.009], [8.512, 6.152, 13.917], [6.814, 7.52, 16.117], [10.142, 7.409, 23.649], [3.144, 5.97, 22.127], [1.168, 8.281, 17.949], [1.607, 4.363, 19.494], [10.285, 8.102, 19.941], [4.193, 3.613, 17.557], [6.643, 5.974, 22.124], [4.864, 9.75, 19.534], [10.148, 2.157, 23.643], [3.768, 4.407, 14.358], [8.394, 8.561, 23.222], [1.636, 5.745, 17.989], [8.399, 4.566, 21.644], [1.398, 1.841, 21.825], [1.389, 9.813, 21.636], [6.3, 4.305, 15.395], [6.646, 9.853, 23.593], [10.158, 0.179, 19.893], [4.899, 9.814, 21.637], [10.148, 4.599, 23.601], [4.789, 4.543, 19.432], [3.144, 2.154, 23.65], [8.605, 2.408, 18.848], [3.203, 8.466, 19.573], [4.889, 4.563, 21.644], [4.893, 3.306, 23.225], [3.699, 1.508, 15.99], [6.644, 4.6, 23.595], [10.36, 6.865, 18.236], [3.081, 7.271, 17.899], [6.495, 7.241, 18.061], [8.911, 3.824, 15.458], [8.392, 7.09, 21.832], [10.146, 0.722, 22.117], [6.644, 2.16, 23.646], [1.394, 8.557, 23.221], [6.644, 0.724, 22.118], [3.146, 7.407, 23.653], [10.143, 9.851, 23.592], [8.395, 1.841, 21.83], [0.002, 9.13, 15.111], [3.149, 5.724, 20.025], [1.396, 3.306, 23.223], [1.394, 4.562, 21.642], [5.146, 0.779, 18.109], [4.812, 6.091, 18.026], [6.598, 8.565, 19.655], [4.967, 8.708, 17.728], [0.46, 4.83, 13.363], [6.365, 3.177, 19.431], [9.726, 5.294, 14.677], [3.312, 3.199, 19.865], [0.772, 9.368, 13.63], [2.001, 0.296, 13.714], [5.087, 6.705, 14.446], [3.025, 8.235, 16.167], [10.13, 9.703, 12.439], [7.132, 1.439, 18.442], [6.376, 8.22, 14.469], [2.407, 0.015, 17.733]]}, "structure_after_r2SCAN": {"cell_angstrom": [10.5, 10.5, 29.0], "elements": "O O Si O O O O O O Si Si O Si Si Si O O O Si O O O Si O O O Si Si O O Si O O O Si O Si O O Si O O O O O Si O Si O Si Si O O Si Si Si O O O O O Si O O O O Si Si O O O O Hf Hf O Hf O O Hf O Hf O O Hf Hf O Hf O Hf O O O O O O Hf O O O O O Hf O Hf O O Hf Hf O O Hf O O O O O O O O O Hf O O O O Hf O O Hf Hf Hf O O Hf O Hf Hf O O O O O Hf O O O O O O O Mo O Mo O O O O Mo Mo O", "tags": "1000010001111101010001000001111010010001110111011001110010010001001010101112121211112221212222111111221111212121222121221211221211112222222211221111111111111111", "positions_angstrom": [[5.335, 4.362, 10.307], [2.27, 1.735, 8.538], [4.449, 5.534, 6.34], [8.019, 7.15, 5.347], [8.524, 3.012, 6.572], [10.114, 5.609, 10.433], [5.318, 6.712, 5.599], [0.569, 9.319, 8.787], [6.514, 10.289, 7.838], [3.042, 0.8, 9.641], [2.91, 7.352, 11.999], [5.81, 8.5, 9.836], [1.113, 3.777, 11.98], [2.656, 1.264, 12.548], [6.81, 8.898, 8.655], [8.279, 8.654, 13.867], [5.598, 1.404, 5.974], [8.325, 9.056, 9.271], [6.651, 0.181, 6.239], [6.735, 7.722, 7.545], [9.37, 0.597, 7.991], [4.25, 1.519, 12.679], [8.494, 4.187, 7.684], [1.124, 5.967, 8.463], [9.398, 8.479, 7.038], [2.342, 7.92, 7.316], [1.857, 1.486, 6.95], [9.43, 4.123, 10.3], [4.529, 1.262, 10.079], [3.701, 6.023, 12.431], [6.464, 3.95, 11.406], [7.057, 4.287, 8.385], [8.965, 7.45, 18.09], [2.818, 5.676, 6.246], [5.484, 4.293, 8.729], [8.279, 4.679, 17.431], [4.62, 2.615, 6.472], [8.17, 0.663, 5.803], [8.886, 5.684, 7.268], [5.547, 8.735, 11.418], [1.89, 7.781, 13.203], [6.353, 7.777, 12.389], [1.88, 10.378, 6.718], [3.931, 8.565, 11.67], [10.259, 3.162, 11.326], [1.188, 5.83, 10.06], [4.791, 5.529, 7.935], [7.931, 3.697, 16.178], [5.972, 10.272, 11.721], [1.972, 9.331, 7.951], [1.638, 6.504, 6.996], [7.954, 4.312, 10.911], [1.921, 2.67, 12.788], [4.79, 5.471, 13.517], [9.27, 1.555, 6.668], [6.573, 7.714, 5.925], [1.958, 7.088, 10.701], [0.367, 1.914, 6.391], [4.869, 4.063, 5.74], [6.468, 2.337, 11.574], [4.868, 2.918, 8.074], [9.285, 6.987, 6.386], [3.149, 9.836, 8.943], [5.991, 4.684, 12.731], [9.59, 3.572, 8.712], [6.321, 9.27, 5.453], [5.33, 1.212, 11.489], [9.541, 9.507, 8.294], [2.238, 0.75, 11.062], [3.066, 2.214, 6.153], [1.894, 4.506, 10.75], [0.346, 6.641, 5.995], [5.011, 3.126, 15.564], [8.571, 4.12, 19.389], [7.4, 2.195, 16.622], [3.618, 0.513, 21.962], [7.156, 0.4, 19.899], [8.867, 9.605, 21.483], [1.898, 9.472, 19.289], [7.116, 7.2, 23.496], [3.55, 1.731, 18.124], [8.465, 10.303, 17.818], [1.823, 2.666, 18.133], [4.394, 9.825, 16.229], [10.617, 5.76, 21.973], [3.613, 4.386, 23.447], [8.87, 3.096, 23.069], [10.528, 5.078, 19.506], [5.368, 8.348, 23.067], [7.139, 5.544, 19.757], [1.868, 6.877, 21.681], [5.366, 1.631, 21.676], [5.368, 6.879, 21.678], [3.615, 9.637, 23.43], [5.804, 9.536, 14.759], [9.103, 9.067, 19.474], [10.612, 6.138, 15.916], [3.597, 0.351, 19.861], [8.745, 5.998, 13.877], [7.266, 7.402, 15.969], [10.616, 7.199, 23.496], [3.617, 5.76, 21.973], [1.637, 8.104, 17.774], [2.076, 4.203, 19.335], [10.762, 7.942, 19.769], [4.669, 3.449, 17.442], [7.116, 5.763, 21.97], [5.328, 9.582, 19.372], [10.621, 1.946, 23.49], [4.019, 4.361, 14.447], [8.867, 8.35, 23.068], [2.108, 5.583, 17.831], [8.872, 4.355, 21.49], [1.871, 1.63, 21.671], [1.863, 9.602, 21.483], [6.714, 4.15, 15.28], [7.12, 9.642, 23.439], [10.623, 0.003, 19.745], [5.373, 9.603, 21.484], [10.622, 4.389, 23.447], [5.259, 4.377, 19.288], [3.617, 1.943, 23.496], [9.092, 2.22, 18.721], [3.667, 8.29, 19.398], [5.363, 4.353, 21.49], [5.367, 3.096, 23.071], [4.129, 1.372, 15.863], [7.118, 4.389, 23.441], [10.824, 6.693, 18.081], [3.544, 7.135, 17.69], [6.947, 7.086, 17.899], [9.328, 3.653, 15.274], [8.866, 6.879, 21.679], [10.619, 0.511, 21.963], [7.117, 1.949, 23.492], [1.868, 8.346, 23.068], [7.117, 0.514, 21.964], [3.62, 7.197, 23.499], [10.617, 9.64, 23.438], [8.869, 1.63, 21.676], [0.175, 9.174, 15.176], [3.622, 5.54, 19.878], [1.87, 3.095, 23.069], [1.868, 4.351, 21.488], [5.61, 0.61, 17.958], [5.276, 5.932, 17.884], [7.05, 8.388, 19.495], [5.404, 8.55, 17.564], [0.739, 4.855, 13.189], [6.833, 2.991, 19.272], [10.046, 5.195, 14.555], [3.778, 3.024, 19.725], [0.957, 9.332, 13.692], [2.238, 0.221, 13.718], [5.407, 6.624, 14.419], [3.47, 8.132, 15.973], [10.337, 9.747, 12.511], [7.612, 1.279, 18.3], [6.769, 8.074, 14.325], [2.874, -0.152, 17.593]]}, "run_times": ["melt and quench of 2 cells with the learned potential PET-MAD, 64 runs (160 atoms): 2,015 to 5,347 s each on 4 vCPUs (AMD EPYC, Intel Xeon).", "r²SCAN relaxation, 128 runs (160 atoms): 120 to 696 s each on 16 vCPUs (AMD EPYC, Intel Xeon).", "HSE06 single point, 4 runs (160 atoms): 704 to 788 s each on 16 vCPUs (AMD EPYC, Intel Xeon)."]}